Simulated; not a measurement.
{"formula": "Y2Rh3Zn", "space_group": "P6_3/mmc", "property": "plasma frequency and Fermi velocity", "method": {"name": "r²SCAN", "program": "The DFT code and BoltzTraP2 26.3.1", "known_error": "In our tests on 28 metals, its plasma frequencies missed the measured ones by 13% in the median and were mostly too high, most of all in the magnets Fe and FeSn, at 1.7 and 2.6 times the measured."}, "notes": ["BoltzTraP2 interpolated the bands from 549 irreducible k-points. The sums over the Fermi surface are at 300 K, without spin–orbit coupling. The plasma frequency is Drude's, unscreened. All electrons are taken to have one mean free path λ, which isn't calculated. Correlations that make electrons heavier are left out."], "values": {"plasma_frequency_eV": 3.37, "rms_fermi_velocity_1e5_m_per_s": 3.06, "resistivity_times_mean_free_path_1e-16_ohm_m2": 14.3, "lowest_plasma_frequency_eV": 3.29, "highest_plasma_frequency_eV": 3.52, "resistivity_times_mean_free_path_along_best_axis_1e-16_ohm_m2": 13.9, "resistivity_times_mean_free_path_along_worst_axis_1e-16_ohm_m2": 14.5}, "structure": {"cell": {"a": 5.499, "c": 8.091}, "sites": [["Y", "4f", "1/3", "2/3", 0.0584], ["Rh", "6h", 0.833, 0.666, 0.25], ["Zn", "2a", 0, 0, 0]], "relaxed_in": "r²SCAN", "starting_structure": "a calculated one from the Alexandria database"}, "ground_state": {"method": "r²SCAN", "program": "dft", "energy_above_hull_meV_per_atom": 21, "magnetic_order": "none"}, "notes_on_the_results": {"notes": ["The plasma frequency is 3.29 eV in the ab plane and 3.52 along c, with a root mean square of 3.37. On their own k-mesh, these sums have 0.82 states per eV and atom at the Fermi level.", "The resistivity times λ is 14.5 × 10⁻¹⁶ Ω m² in the ab plane and 13.9 along c, with a harmonic mean of 14.3.", "The remaining notes are on the crystal's structure and ground state.", "The crystal lies 21 meV per atom above another structure of this formula, one built by analogy with a form of Y₂Rh₃Pt, in space group R-3m."]}, "run_times": {"this_property": ["r²SCAN single point with band energies (12 atoms, 245 k-points, bands at 48 k-points): 25 s on 4 vCPUs (Intel Xeon).", "r²SCAN single point with band energies, 6 runs (12 atoms, 245 k-points): from 6 s (bands at 95 k-points) to 17 s (bands at 320 k-points) on 16 vCPUs (AMD EPYC), summing to 75 s.", "BoltzTraP2, band interpolation and Boltzmann transport, 4 runs (12 atoms, 9 bands): from 4 s (48 irreducible k-points) to 5 s (549 irreducible k-points) on 4 vCPUs (AMD EPYC), summing to 17 s.", "Together these used 23 vCPU-minutes."]}}